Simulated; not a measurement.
{"formula": "CaBi2Sb", "space_group": "P4/mmm", "property": "orbital make-up of the electronic states", "method": {"name": "r²SCAN+rVV10, with Löwdin's projections of the states", "program": "our DFT code", "known_error": "In our tests on 61 crystals, our DFT code and VASP agreed within 0.05 eV on a centre and 1 point on a share nine times in ten, but another choice of orbitals often changes a share by 10 to 60% of itself, and typically moves a centre by 0.1 eV, or by 0.3 for an early metal's d and 0.7 for a metal's p."}, "notes": ["Our DFT code projects the states on free atoms' orbitals, made orthogonal by Löwdin's method, and our own script averages over energy, so counts and shares are approximate.", "A shell's centre is the mean energy of the middle 80% of its filled states, over all its element's atoms, and its marks are the means around their 10% and 90% points. Its count includes its share of the bonds, so a formally empty shell has one too.", "Energies are from the Fermi level, and states are counted down to −17 eV. A shell may have gaps between its marks, so its centre is a mean and needn't be a level. Weight in a distant band can pull a mark far out, and the centre too.", "Densities of states are of both spins, and are converged to about 5%, except beside narrow peaks and in dips. Those at the Fermi level are averaged over about 0.1 eV, so beside a steep edge they take in its tail.", "The rest of the states lies in shells that aren't named, such as most elements' outer s, or in no orbital, as between the atoms. Most metals' empty p shells aren't projected on, so their neighbours' counts and shares take in part of that weight.", "The empty d shell of Ca is projected on for the shares, and not for the counts.", "The d shell of Ca is wide enough to take in part of the neighbours' states, so its weight at the Fermi level can be too high.", "These states are calculated without spin–orbit coupling, which would split Bi 6p and Sb 5p."], "values": {"filled_shells": {"Bi 6s": {"electrons_per_atom": 1.9, "centre_eV": -10.97, "lower_mark_eV": -12.6, "upper_mark_eV": -5.8}, "Bi 6p": {"electrons_per_atom": 3.4, "centre_eV": -2.83, "lower_mark_eV": -6.6, "upper_mark_eV": -0.6}, "Sb 5s": {"electrons_per_atom": 1.9, "centre_eV": -9.0, "lower_mark_eV": -10.5, "upper_mark_eV": -4.4}, "Sb 5p": {"electrons_per_atom": 3.6, "centre_eV": -2.65, "lower_mark_eV": -5.3, "upper_mark_eV": -0.6}}, "states_at_the_fermi_level_per_eV_per_atom": 0.41, "mean_states_per_eV_per_atom_in_ranges_from_the_fermi_level": {"−1.5 to 0 eV": 0.52, "−0.3 to 0 eV": 0.5, "0 to 0.3 eV": 0.41, "0 to 1.5 eV": 0.46}, "shares_at_the_fermi_level_percent": {"Bi 6p": 50, "Sb 5p": 27, "Ca 3d": 13, "Bi 6s": 4, "Sb 5s": 2, "the rest": 4}, "states_at_the_fermi_level_per_eV_per_atom_of_its_element": {"Ca 3d": 0.21, "Bi 6s": 0.033, "Bi 6p": 0.41, "Sb 5s": 0.041, "Sb 5p": 0.44}}, "structure": {"cell": {"a": 4.764, "c": 5.15}, "sites": [["Ca", "1a", 0, 0, 0], ["Bi", "2e", 0, 0.5, 0.5], ["Sb", "1c", 0.5, 0.5, 0]], "relaxed_in": "r²SCAN+rVV10", "starting_structure": "a calculated one from the Alexandria database"}, "ground_state": {"method": "r²SCAN+rVV10", "program": "our DFT code", "energy_above_hull_meV_per_atom": 126, "magnetic_order": "none"}, "notes_on_the_results": {"notes": ["Within 1.5 eV of the Fermi level the density of states, per eV and atom and averaged over about 0.1 eV, is highest (0.81) at −1.00 eV. It stays above half of that from −1.23 to +0.93 eV. Within 1.5 eV of the Fermi level it is lowest (0.25) at −1.45 eV."]}, "run_times": {"this_property": ["Our DFT code, r²SCAN+rVV10 single point with density of states, 2 runs (4 atoms, 448 k-points, 2,548-point k-mesh for the density of states): 16 to 38 s each on 4 vCPUs.", "Of these, the runs added for the analysis of the shells (methods run: r²SCAN+rVV10) used 2.5 vCPU-minutes.", "Of these, the runs added for the analysis of the Fermi level (methods run: r²SCAN+rVV10) used 64 vCPU-seconds.", "A calculation may also rest on runs that weren't added for it."]}}